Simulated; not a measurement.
{"formula": "CaMg3(CO3)4", "space_group": "R32", "property": "surface energy and band edges", "of": {"face": "(1 1 -2 3)", "terminations": ["O, with 2 O at 0.11 Å and C at 0.41 Å beneath it as cut", "O, with 2 O at 0.11 Å, O at 0.22 Å and Ca at 0.32 Å beneath it as cut"]}, "method": {"name": "r²SCAN on a slab, with HSE06 for the band edges that are marked so", "program": "dft", "known_error": "In our tests on ten faces, ionisation energies were on average 0.4 eV off in HSE06 and 0.8 in r²SCAN, and up to 1.1 and 1.7 too low (MgO), and seven faces' affinities 0.3 and 0.4 eV off on average, and up to 0.9 and 1.2; the surface energy is untested."}, "notes": ["The band edges are the crystal's own, and leave out the face's states in the gap, which either side may hold.", "The cut breaks 10.1 Mg–O (2.03 to 2.10 Å) and 3.4 Ca–O (2.40 Å) bonds per nm², for the two new faces together.", "The slab's two sides differ, so its energy and stress are their means, and any pair of numbers is in the order of the terminations.", "The slab is bare and stoichiometric. A learned potential (PET-OMat) chose its cut and starting positions, from which r²SCAN relaxed it, with its middle held. A reconstruction may have been missed.", "The remaining notes are on the crystal's structure and ground state.", "The gap in r²SCAN is typically 20 to 30% too narrow, by our tests."], "caution": "Some of these results are doubtful; see the notes after them.", "structure": {"cell": {"a": 9.507, "c": 7.773}, "sites": [["Ca", "3a", 0, 0, 0], ["Mg", "9d", 0.5438, 0, 0], ["C", "3b", 0, 0, 0.5], ["C", "9e", 0.4553, 0, 0.5], ["O", "9e", 0.5909, 0, 0.5], ["O", "9e", 0.8649, 0, 0.5], ["O", "18f", 0.0106, 0.2088, 0.1826]], "relaxed_in": "r²SCAN", "starting_structure": "a measured one from the Crystallography Open Database", "slab": {"atoms": 160, "thickness_A": 18.2, "surface_cell": {"a": 6.07, "b": 14.75, "gamma": 84.6}}}, "values": {"mean_surface_energy_J_per_m2": 0.77, "ionisation_energy_eV": [6.85, 6.95], "electron_affinity_eV": [1.16, 1.26], "ionisation_energy_hse06_eV": [7.8, 7.9], "electron_affinity_hse06_eV": [0.76, 0.87], "filled_surface_states_above_valence_top_eV": 0.81, "empty_surface_states_below_conduction_bottom_eV": 0.2, "mean_tensile_surface_stress_averaged_over_directions_N_per_m": 0.7, "outer_atoms_move_out_from_slab_middle_A": [{"O": -0.25}, {"O": 0.07}]}, "ground_state": {"method": "r²SCAN", "program": "dft", "energy_above_hull_meV_per_atom": 5, "magnetic_order": "none"}, "notes_on_the_results": {"notes": ["The lowest of the face's empty states lies only 1.36 eV under the lower of the two vacuum levels. If it's on that side, it may reach well outside the face.", "Another cut of this face gives 0.74 J/m², as the mean of its two sides."]}, "run_times": {"this_property": ["The learned potential PET-OMat, first guess at the structure, which DFT may not use (20 atoms): 13 s on 4 vCPUs (AMD EPYC).", "The learned potential PET-OMat, screening and relaxations of candidate slabs, 3 runs (at most 128 atoms): from 4.8 min (1 face) to 17 min (12 faces) on 16 vCPUs (AMD EPYC), summing to 28 min.", "r²SCAN single point, 13 runs (cell with vacuum): from 18 s (100 atoms, 2 k-points) to 2.1 min (160 atoms, 8 k-points) on 16 vCPUs (AMD EPYC), summing to 13 min.", "r²SCAN single point, 5 runs: from 19 s (20 atoms, 80 k-points) to 98 s (60 atoms, 4 k-points, cell with vacuum) on 4 vCPUs (AMD EPYC), summing to 3.5 min.", "r²SCAN relaxation in a fixed cell, 8 runs (cell with vacuum): from 23 s (40 atoms, 9 k-points, 5 steps) to 2.5 min (160 atoms, 6 k-points, 6 steps) on 16 vCPUs (AMD EPYC), summing to 9.6 min.", "r²SCAN single point with band energies, 4 runs (cell with vacuum): from 61 s (60 atoms, 16 k-points, bands at 20 k-points) to 4.8 min (160 atoms, 8 k-points, bands at 17 k-points) on 16 vCPUs (AMD EPYC), summing to 12 min.", "r²SCAN single point with band energies, 2 runs (20 atoms, bands at 1 k-point): 10 s (3×3×3 k-mesh) and 13 s (54 k-points) on 4 vCPUs (AMD EPYC).", "HSE06 single point with band energies (20 atoms, 3×3×3 k-mesh, bands at 4 k-points): 28 s on 16 vCPUs (AMD EPYC).", "HSE06 single point, 4 runs (cell with vacuum): from 4.2 min (40 atoms, 4 k-points) to 32 min (100 atoms, 2 k-points) on 16 vCPUs (AMD EPYC), summing to 63 min.", "Together these used 34 vCPU-hours.", "These runs were for 4 cuts of its faces together."]}}